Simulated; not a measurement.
{"material": "GaN with Ca on 8.33% of the cation sites and Ge on 8.33% of the cation sites, stress-free", "series": ["GaN with 4 Ca on cation sites and 4 X on cation sites, in a cell of 48 formula units, stress-free: the element X changes", "GaN with 4 X on cation sites and 4 Ge on cation sites, in a cell of 48 formula units, stress-free: the element X changes", "GaN with n Ca on cation sites and n Ge on cation sites, in a cell of 48 formula units, stress-free: the number n changes"], "method": "Plane-wave PAW DFT in our DFT code, with static nuclei, in a neutral periodic cell of 48 formula units, Ga40Ca4Ge4N48. Structures were searched with the learned potential PET-MAD, which also proposed the steps, and relaxed on r²SCAN+rVV10's forces at the k-point (¼, ¼, ¼). Values in r²SCAN, PBEsol and LDA are each relaxed again in that functional, on its own lattice, and HSE06's are single points on the r²SCAN+rVV10 structures. Energies, gaps and charges are taken on four k-points that include Γ, after a search for lower electronic states, which also tries spin in the main method, and in the others if the gap is narrow. A gap is between the last filled and the first empty level there, a defect's included. The smooth cutoff is centred at 570 eV, or 510 eV in HSE06. The cell's size and c/a are free, and it keeps its hexagonal or cubic shape. The cations are in one fixed quasi-random arrangement. Coordinations are Hoppe's effective ones, with their weighted bond lengths. The layered structure is the wurtzite's own cell, relaxed with each column's mean buckling held at zero, so it needn't be a minimum. Rock salt and zinc blende have a quasi-random arrangement of their own. Two cells' levels are lined up by the mean electrostatic potential at their N atoms. There is no vibrational, surface or interface energy.", "known_errors": ["The checks against measurements give mean differences, for r²SCAN+rVV10 unless another method is named. Our marks were set beforehand. A value's is in brackets, and changes between compositions or stresses have to be within 50% of their size, with 80% going the right way.", "The lattice constant a, against AlScN and GaScN films: 0.8% off on 13 values (mark 1%); the changes are 31% off; 9 of 9 go the right way. This met our marks.", "The ratio c/a, against AlScN, AlBN, GaScN and ZnMgO films: 0.9% off on 20 values (mark 1.5%); the changes are 33% off; 12 of 12 go the right way. This met our marks.", "The HSE06 gap, against AlScN, AlBN, AlYN and ZnMgO films: 12% off on 13 values (mark 10%); the changes are 39% off; 7 of 8 go the right way. This missed our marks.", "The dopant's share past which rock salt is lower than wurtzite, against where it first appears in films: 33% off on 4 values (mark 25%). This missed our marks. It's 49% against 35 to 40% in AlScN, 37% against 58% in ZnMgO, and 19% against 30% in AlCrN.", "Other dopants weren't checked, nor the effects of vacancies or strain.", "VASP's r²SCAN+rVV10 differs by 1% on 7 energies (of 339 meV per formula unit on average).", "In undoped crystals, on 33 energies (of 350 meV per formula unit on average), the differences from the RPA are 3% for r²SCAN+rVV10, 5% for r²SCAN, 9% for PBEsol, 6% for LDA and 4% for HSE06.", "A doped cell's stress-free phases are searched twice, the second time harder. So a lower form may remain.", "Another quasi-random arrangement of the dopants changed 36 energies between phases by 5% on average, and 27 meV per formula unit at most."], "energy_over_the_wurtzite_phase_meV_per_formula_unit": {"layered hexagonal (held flat)": {"r²SCAN+rVV10": 421.7, "r²SCAN": 430.9, "PBEsol": 394.7, "LDA": 406.5, "HSE06": 430.2, "methods_agree_on_the_sign": "yes"}, "rock salt": {"r²SCAN+rVV10": 702.3, "r²SCAN": 756.7, "PBEsol": 661.5, "LDA": 670.9, "HSE06": 774.0, "methods_agree_on_the_sign": "yes"}, "zinc blende": {"r²SCAN+rVV10": 4.2, "r²SCAN": 4.6, "PBEsol": 3.0, "LDA": 2.0, "HSE06": 8.4, "methods_agree_on_the_sign": "too close to tell"}}, "lowest_of_these": {"r²SCAN+rVV10": "wurtzite", "r²SCAN": "wurtzite", "PBEsol": "wurtzite", "LDA": "wurtzite or zinc blende (within 2 meV)", "HSE06": "wurtzite"}, "changes": {"from": "GaN, stress-free", "the layered hexagonal (held flat) phase's energy over the wurtzite phase's, in meV per formula unit": {"r²SCAN+rVV10": -68.5, "r²SCAN": -64.5, "PBEsol": -73.4, "LDA": -80.5, "HSE06": -59.5, "methods_agree_on_the_sign": "yes"}, "the rock salt phase's energy over the wurtzite phase's, in meV per formula unit": {"r²SCAN+rVV10": -189.0, "r²SCAN": -190.4, "PBEsol": -199.0, "LDA": -209.7, "HSE06": -181.1, "methods_agree_on_the_sign": "yes"}, "the zinc blende phase's energy over the wurtzite phase's, in meV per formula unit": {"r²SCAN+rVV10": -9.5, "r²SCAN": -9.4, "PBEsol": -8.6, "LDA": -8.8, "HSE06": -10.5, "methods_agree_on_the_sign": "yes"}, "the wurtzite phase's gap, in eV": {"r²SCAN+rVV10": -0.6, "r²SCAN": -0.6, "PBEsol": -0.57, "LDA": -0.61, "HSE06": -0.57, "methods_agree_on_the_sign": "yes"}, "the wurtzite phase's last filled and first empty levels, in eV": {"HSE06": [0.18, -0.4]}}, "phases": {"wurtzite": {"search": "PET-MAD relaxed 51 starts, of which 51 kept this phase, and r²SCAN+rVV10 refined 2.", "r²SCAN+rVV10": {"a_A": 3.218, "c_A": 5.232, "c_over_a": 1.626, "mean_u": 0.3773, "least_and_most_buckling_of_a_column_A": [0.49, 0.72], "volume_per_cation_site_A3": 23.47, "by_element": {"Ga": {"coordination": 3.9, "bond_A": 1.946, "bader_charge_e": 1.66}, "Ca": {"coordination": 4.0, "bond_A": 2.238, "bader_charge_e": 1.45}, "Ge": {"coordination": 3.9, "bond_A": 1.891, "bader_charge_e": 2.05}, "N": {"coordination": 3.8, "bond_A": 1.947, "bader_charge_e": -1.67}}}, "r²SCAN": {"a_A": 3.226, "c_A": 5.243}, "PBEsol": {"a_A": 3.224, "c_A": 5.241}, "LDA": {"a_A": 3.193, "c_A": 5.194}, "gap_eV": {"r²SCAN+rVV10": 1.77, "r²SCAN": 1.76, "PBEsol": 1.32, "LDA": 1.52, "HSE06": 2.69}}, "layered hexagonal (held flat)": {"r²SCAN+rVV10": {"a_A": 3.371, "c_A": 4.617, "c_over_a": 1.37, "mean_u": 0.5, "least_and_most_buckling_of_a_column_A": [0.0, 0.0], "volume_per_cation_site_A3": 22.71, "by_element": {"Ga": {"coordination": 3.8, "bond_A": 1.966, "bader_charge_e": 1.69}, "Ca": {"coordination": 4.6, "bond_A": 2.246, "bader_charge_e": 1.42}, "Ge": {"coordination": 4.4, "bond_A": 1.948, "bader_charge_e": 2.09}, "N": {"coordination": 3.7, "bond_A": 1.974, "bader_charge_e": -1.7}}}, "r²SCAN": {"a_A": 3.372, "c_A": 4.651}, "PBEsol": {"a_A": 3.379, "c_A": 4.621}, "LDA": {"a_A": 3.348, "c_A": 4.576}, "gap_eV": {"r²SCAN+rVV10": 1.53, "r²SCAN": 1.49, "PBEsol": 1.09, "LDA": 1.32, "HSE06": 2.35}, "last_filled_and_first_empty_levels'_shifts_from_the_wurtzite_phase_eV": {"HSE06": [0.3, -0.04]}}, "rock salt": {"search": "PET-MAD relaxed 51 starts, of which 51 kept this phase, and r²SCAN+rVV10 refined 2.", "r²SCAN+rVV10": {"a_A": 4.268, "volume_per_cation_site_A3": 19.44, "by_element": {"Ga": {"coordination": 5.7, "bond_A": 2.111, "bader_charge_e": 1.72}, "Ge": {"coordination": 5.8, "bond_A": 2.043, "bader_charge_e": 2.08}, "Ca": {"coordination": 6.0, "bond_A": 2.308, "bader_charge_e": 1.44}, "N": {"coordination": 5.6, "bond_A": 2.112, "bader_charge_e": -1.73}}}, "r²SCAN": {"a_A": 4.281}, "PBEsol": {"a_A": 4.278}, "LDA": {"a_A": 4.238}, "gap_eV": {"r²SCAN+rVV10": 1.53, "r²SCAN": 1.55, "PBEsol": 1.01, "LDA": 1.06, "HSE06": 2.24}, "last_filled_and_first_empty_levels'_shifts_from_the_wurtzite_phase_eV": {"HSE06": [0.0, -0.45]}}, "zinc blende": {"search": "PET-MAD relaxed 51 starts, of which 51 kept this phase, and r²SCAN+rVV10 refined 2.", "r²SCAN+rVV10": {"a_A": 4.543, "volume_per_cation_site_A3": 23.45, "by_element": {"Ga": {"coordination": 4.0, "bond_A": 1.949, "bader_charge_e": 1.64}, "Ge": {"coordination": 3.9, "bond_A": 1.884, "bader_charge_e": 2.03}, "Ca": {"coordination": 4.0, "bond_A": 2.237, "bader_charge_e": 1.44}, "N": {"coordination": 3.8, "bond_A": 1.948, "bader_charge_e": -1.66}}}, "r²SCAN": {"a_A": 4.553}, "PBEsol": {"a_A": 4.551}, "LDA": {"a_A": 4.509}, "gap_eV": {"r²SCAN+rVV10": 1.57, "r²SCAN": 1.56, "PBEsol": 1.14, "LDA": 1.35, "HSE06": 2.48}, "last_filled_and_first_empty_levels'_shifts_from_the_wurtzite_phase_eV": {"HSE06": [0.13, -0.08]}}}, "r²SCAN+rVV10_structure_of_the_wurtzite_phase": {"cell_A": [[9.655, 0.0, 0.0], [0.0, 11.149, 0.0], [0.0, 0.0, 10.464]], "fractional_positions": {"Ga": "0.9994 0.9988 0.9991; 0.1653 0.2483 0.9961; 0.0007 0.1665 0.2490; 0.1626 0.4120 0.2516; 0.9997 0.9995 0.5006; 0.1658 0.2519 0.5009; 0.9969 0.1673 0.7489; 0.1652 0.4125 0.7452; 0.0029 0.4994 0.9955; 0.1659 0.7505 0.0032; 0.9981 0.6650 0.2540; 0.1637 0.9186 0.2497; 0.9985 0.5016 0.5040; 0.1550 0.7529 0.5006; 0.9991 0.6673 0.7496; 0.1598 0.9176 0.7552; 0.3318 0.9961 0.9967; 0.4995 0.2553 0.0036; 0.3317 0.1695 0.2455; 0.4992 0.4144 0.2493; 0.4970 0.2490 0.4964; 0.3323 0.1592 0.7528; 0.3286 0.4996 0.0092; 0.4980 0.7445 0.0009; 0.5051 0.9210 0.2526; 0.5097 0.7512 0.4989; 0.4998 0.9143 0.7516; 0.8319 0.2569 0.9936; 0.6658 0.1657 0.2544; 0.6688 0.9982 0.5041; 0.8341 0.2473 0.4997; 0.6662 0.1677 0.7430; 0.8365 0.4191 0.7481; 0.6682 0.5020 0.9995; 0.8368 0.7481 0.9954; 0.8321 0.9208 0.2563; 0.6707 0.5017 0.5003; 0.8363 0.7523 0.5028; 0.6738 0.6697 0.7469; 0.8400 0.9144 0.7478", "Ca": "0.3337 0.0052 0.5004; 0.5051 0.4069 0.7549; 0.3328 0.6715 0.7535; 0.6677 0.0057 0.9864", "Ge": "0.3314 0.6642 0.2515; 0.3287 0.4961 0.4963; 0.8365 0.4159 0.2509; 0.6713 0.6669 0.2533", "N": "0.9968 0.0011 0.1872; 0.1633 0.2513 0.1834; 0.0003 0.1680 0.4360; 0.1634 0.4212 0.4364; 0.9993 0.0051 0.6869; 0.1647 0.2459 0.6887; 0.9962 0.1674 0.9382; 0.1680 0.4152 0.9370; 0.9948 0.4971 0.1892; 0.1693 0.7449 0.1954; 0.9950 0.6621 0.4373; 0.1464 0.9074 0.4283; 0.0018 0.4994 0.6889; 0.1441 0.7613 0.6808; 0.0036 0.6633 0.9410; 0.1633 0.9152 0.9458; 0.3341 0.9985 0.1902; 0.5027 0.2503 0.1912; 0.3291 0.1940 0.4237; 0.4987 0.4240 0.4385; 0.3285 0.9935 0.7133; 0.4952 0.2223 0.6739; 0.3345 0.1677 0.9431; 0.4970 0.4241 0.9720; 0.3285 0.5023 0.2015; 0.5028 0.7395 0.1966; 0.3326 0.6619 0.4350; 0.5200 0.9063 0.4317; 0.3177 0.4894 0.6658; 0.5237 0.7573 0.6773; 0.3293 0.6628 0.9695; 0.4811 0.9000 0.9360; 0.6701 0.0024 0.2016; 0.8322 0.2582 0.1884; 0.6677 0.1680 0.4399; 0.8351 0.4149 0.4305; 0.6717 0.9990 0.6948; 0.8343 0.2540 0.6846; 0.6641 0.1989 0.9243; 0.8357 0.4230 0.9380; 0.6760 0.5035 0.1960; 0.8287 0.7479 0.1902; 0.6732 0.6642 0.4303; 0.8346 0.9167 0.4426; 0.6878 0.5103 0.6790; 0.8373 0.7501 0.6870; 0.6677 0.6662 0.9395; 0.8556 0.9037 0.9299"}}, "run_times": ["one phase's search with PET-MAD, and its r²SCAN+rVV10 relaxations in our DFT code, 6 runs (96 atoms): 82 to 207 s each on 8 vCPUs (AMD EPYC, Intel Xeon).", "one route's r²SCAN+rVV10 relaxations and elastic bands in our DFT code, with starts and steps from PET-MAD (96 atoms): 674 s on 8 vCPUs (Intel Xeon).", "r²SCAN+rVV10 single points in our DFT code, with a search for lower electronic states and Bader charges (96 atoms): 528 s on 8 vCPUs (AMD EPYC).", "the phases, bands and saddle relaxed again in r²SCAN, in our DFT code, with steps from PET-MAD (96 atoms): 1,781 s on 8 vCPUs (Intel Xeon).", "r²SCAN single points in our DFT code, with a search for lower electronic states (96 atoms): 186 s on 8 vCPUs (Intel Xeon).", "the phases, bands and saddle relaxed again in PBEsol, in our DFT code, with steps from PET-MAD (96 atoms): 790 s on 8 vCPUs (Intel Xeon).", "PBEsol single points in our DFT code, with a search for lower electronic states (96 atoms): 85 s on 8 vCPUs (AMD EPYC).", "the phases, bands and saddle relaxed again in LDA, in our DFT code, with steps from PET-MAD (96 atoms): 465 s on 8 vCPUs (AMD EPYC).", "LDA single points in our DFT code, with a search for lower electronic states (96 atoms): 76 s on 8 vCPUs (AMD EPYC).", "HSE06 single points in our DFT code, with a search for lower electronic states (96 atoms): 43 s on one H100."]}